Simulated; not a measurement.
{"material": "PbSnO₃/BaZr₀.₅Sn₀.₅O₃ on BaSnO₃(001)", "family": "junctions of perovskite oxides", "design": {"substrate": "BaSnO3", "face": "001", "first": "PbSnO3", "second": "BaZr0.5Sn0.5O3"}, "junction": "PbSnO₃/BaZr₀.₅Sn₀.₅O₃ on BaSnO₃(001)", "structure": "perovskite", "substrate": "BaSnO₃", "face": "(001)", "method": {"program": "dft", "version": "0.2.0 for most permittivities and relaxations of superlattices", "settings": "PAW at 520 eV. Each layer is relaxed in r²SCAN as a strained bulk crystal. Its band edges are those of a dielectric-dependent hybrid, which is PBE0 with its share of exact exchange set once to the inverse of the layer's electronic permittivity in r²SCAN. r²SCAN adds the shifts from a finer k-mesh and from spin–orbit coupling. The potentials at the atoms of an r²SCAN superlattice line up the two layers, whose middles are held while the interfaces relax, and the barriers are the mean of its two interfaces'."}, "check_against_measurements": {"summary": "The barrier for holes was compared with five measured junctions (Schafranek et al., 2011; Treske et al., 2015; Baniecki et al., 2017; Kim et al., 2019; Hoffmann et al., 2026), which are too few for a verdict. Two of the five are photoemission values that their authors think 0.3 and 0.4 eV too small, and two more junctions were left out since laboratories disagree. Its mean error was 0.58 eV in a value, more than the measured values' mean size of 0.34 eV, and 0.43 eV in a change between two junctions, which beats predicting no change (0.73 eV) only through one of the five. Two barriers calculated as 1.1 eV were measured as 0.16 and 0.30 eV, and one calculated as −0.54 eV as 0.15 eV. HSE06, which hadn't been chosen beforehand, did better on the same five, with 0.37 eV in a value and 0.16 eV in a change. The barrier for electrons did worse than predicting no change, with a mean error of 1.2 eV on six junctions, whose values were derived from valence offsets and gaps, or from tunnelling fits that their authors call underestimates (Kim et al., 2017 and 2019; Cho et al., 2021). Alloys and the gaps are unchecked.", "properties": {"barrier for holes": {"bar": "missed, with too few cases, an error in a change of 0.43 eV, against a bar of 0.35 and 0.73 for predicting no change, and an error in a value of 0.58 eV, against a bar of 0.17", "least_change_taken_as_resolved": "0.75 eV"}}, "failed": {"barrier for electrons": "an error in a change of 0.83 eV, against a bar of 0.13 and 0.27 for predicting no change"}}, "warnings": "An alloy is one small ordered cell, the interfaces are undoped, and the atoms don't vibrate. Whether a layer could be grown, or would relax its strain, separate or take another structure, is untested. Each bulk layer keeps a centre of inversion, so a ferroelectric is calculated unpolarised. The superlattice's free planes can polarise. In five junctions with a titanate, barring their moves in the plane changed the r²SCAN line-up by up to 0.05 eV. Relaxed in the DFT code's r²SCAN, eleven alloys' lattice constants lay from 0.1% below to 0.8% above the interpolated ones, so an alloy's strains can be out by that much. Two B cations in equal amounts are in rock-salt order, whose gap may be far from a random alloy's. The layers share an AO plane at one interface and a BO₂ plane at the other, and the barriers are the mean of the two. Those planes leave no charge even where the cations' valences differ, so any electron gas is left out.", "definitions": "The barrier for electrons is the second layer's conduction edge less the first's, and that for holes is the first's valence edge less the second's. Of the four methods, the last is the result, and the only one that the check against measurements speaks of. The substrate only sets the lattice in the plane. Strain is positive under tension, against a lattice that in an alloy is interpolated linearly between calculated ones.", "barriers_from_the_first_layer_into_the_second_eV": {"r²SCAN": {"electrons": 2.438, "holes": 0.315}, "HSE06": {"electrons": 2.608, "holes": 0.534}, "dielectric-dependent hybrid": {"electrons": 2.777, "holes": 0.809}, "that hybrid with spin–orbit coupling": {"electrons": 2.806, "holes": 0.792}}, "calculated_alignment": "straddling (type I)", "layers": [{"material": "PbSnO₃", "is_an_ordered_model_of_an_alloy": false, "strains_along_the_cell_vectors_in_the_plane_percent": [1.44, 1.44], "principal_strains_in_the_plane_percent": [1.44, 1.44], "strain_along_the_growth_percent": -1.57, "mean_bonds_A": {"Sn–O": 2.076}, "mean_B_O_B_angles_degrees": {"in the plane": 161.4, "across the plane": 157.5}, "electronic_permittivity_r2scan": 5.59, "share_of_exact_exchange": 0.179, "orbitals_of_the_edges_r2scan": {"valence": {"O 2p": 0.751, "Pb 6s": 0.243}, "conduction": {"O 2s": 0.12, "O 2p": 0.287, "Sn 5s": 0.547, "Pb 6s": 0.044}}, "gap_eV": {"r²SCAN": 2.167, "HSE06": 2.848, "dielectric-dependent hybrid": 2.999, "that hybrid with spin–orbit coupling": 2.989}, "structure_before_relaxing_A": {"symbols": ["O", "O", "O", "O", "O", "O", "O", "O", "O", "O", "O", "O", "Sn", "Sn", "Sn", "Sn", "Pb", "Pb", "Pb", "Pb"], "cell": [[5.842, 0.0, 0.0], [0.0, 5.842, 0.0], [0.0, 0.0, 8.074378]], "positions": [[1.31445, 1.60655, -0.201871], [4.23545, 1.31445, 0.201871], [1.60655, 4.52755, -0.201871], [4.52755, 4.23545, 0.201871], [0.292084, 0.0, 2.018595], [2.628916, 2.921, 2.018595], [1.31445, 1.60655, 4.23906], [4.23545, 1.31445, 3.835318], [1.60655, 4.52755, 4.23906], [4.52755, 4.23545, 3.835318], [-0.292084, 0.0, 6.055784], [3.213084, 2.921, 6.055784], [0.0, 0.0, 0.0], [2.921, 2.921, 0.0], [0.0, 0.0, 4.037189], [2.921, 2.921, 4.037189], [2.921, 0.0, 2.018595], [0.0, 2.921, 2.018595], [2.921, 0.0, 6.055784], [0.0, 2.921, 6.055784]]}, "structure_after_relaxing_A": {"symbols": ["O", "O", "O", "O", "O", "O", "O", "O", "O", "O", "O", "O", "Sn", "Sn", "Sn", "Sn", "Pb", "Pb", "Pb", "Pb"], "cell": [[5.842, 0.0, 0.0], [0.0, 5.842, 0.0], [0.0, 0.0, 8.015832]], "positions": [[1.460567, 1.460463, 7.6785], [4.381567, 1.460537, 0.337332], [1.460433, 4.381463, 7.6785], [4.381433, 4.381537, 0.337332], [0.398995, -0.000674, 2.003958], [2.522005, 2.920326, 2.003958], [1.460567, 1.460463, 4.345248], [4.381567, 1.460537, 3.670584], [1.460433, 4.381463, 4.345248], [4.381433, 4.381537, 3.670584], [5.443005, 0.000674, 6.011874], [3.319995, 2.921674, 6.011874], [0.0, -0.0, -0.0], [2.921, 2.921, -0.0], [0.0, -0.0, 4.007916], [2.921, 2.921, 4.007916], [3.019943, 0.00076, 2.003958], [-0.098943, 2.92176, 2.003958], [2.822057, -0.00076, 6.011874], [0.098943, 2.92024, 6.011874]]}}, {"material": "BaZr₀.₅Sn₀.₅O₃", "is_an_ordered_model_of_an_alloy": true, "strains_along_the_cell_vectors_in_the_plane_percent": [-0.9, -0.9], "principal_strains_in_the_plane_percent": [-0.9, -0.9], "strain_along_the_growth_percent": 0.47, "mean_bonds_A": {"Zr–O": 2.087, "Sn–O": 2.063}, "mean_B_O_B_angles_degrees": {"in the plane": 180.0, "across the plane": 179.9}, "electronic_permittivity_r2scan": 4.27, "share_of_exact_exchange": 0.234, "orbitals_of_the_edges_r2scan": {"valence": {"O 2p": 1.0}, "conduction": {"O 2s": 0.174, "O 2p": 0.116, "Zr 5s": 0.008, "Zr 4d": 0.288, "Sn 5s": 0.407, "Ba 5p": 0.006}}, "gap_eV": {"r²SCAN": 4.92, "HSE06": 5.991, "dielectric-dependent hybrid": 6.585, "that hybrid with spin–orbit coupling": 6.586}, "structure_before_relaxing_A": {"symbols": ["O", "O", "O", "O", "O", "O", "O", "O", "O", "O", "O", "O", "Zr", "Sn", "Sn", "Zr", "Ba", "Ba", "Ba", "Ba"], "cell": [[5.842, 0.0, 0.0], [0.0, 5.842, 0.0], [0.0, 0.0, 8.381294]], "positions": [[1.31445, 1.60655, -0.209552], [4.23545, 1.31445, 0.209552], [1.60655, 4.52755, -0.209552], [4.52755, 4.23545, 0.209552], [0.292072, 0.0, 2.095323], [2.628928, 2.921, 2.095323], [1.31445, 1.60655, 4.400199], [4.23545, 1.31445, 3.981095], [1.60655, 4.52755, 4.400199], [4.52755, 4.23545, 3.981095], [-0.292072, 0.0, 6.28597], [3.213072, 2.921, 6.28597], [0.0, 0.0, 0.0], [2.921, 2.921, 0.0], [0.0, 0.0, 4.190647], [2.921, 2.921, 4.190647], [2.921, 0.0, 2.095323], [0.0, 2.921, 2.095323], [2.921, 0.0, 6.28597], [0.0, 2.921, 6.28597]]}, "structure_after_relaxing_A": {"symbols": ["O", "O", "O", "O", "O", "O", "O", "O", "O", "O", "O", "O", "Zr", "Sn", "Sn", "Zr", "Ba", "Ba", "Ba", "Ba"], "cell": [[5.842, 0.0, 0.0], [0.0, 5.842, 0.0], [-9.6e-05, 0.0, 8.37522]], "positions": [[1.469682, 1.469628, 8.37433], [4.372379, 1.469784, 0.000894], [1.469526, 4.372216, 8.374326], [4.372222, 4.372372, 0.00089], [0.001102, 6.6e-05, 2.104084], [2.91985, 2.921066, 2.083526], [1.451331, 1.451216, 4.188504], [4.39073, 1.451372, 4.18672], [1.451175, 4.390628, 4.1885], [4.390574, 4.390784, 4.186716], [5.840802, -6.6e-05, 6.271136], [2.922054, 2.920934, 6.291694], [0.0, -0.0, -0.0], [2.921, 2.921, -0.0], [-4.8e-05, 0.0, 4.18761], [2.920952, 2.921, 4.18761], [2.920957, -3.3e-05, 2.093798], [-5e-06, 2.920967, 2.093812], [2.920947, 3.3e-05, 6.281422], [-9e-05, 2.921033, 6.281408]]}}], "superlattice": {"thicknesses_A": {"BaZr₀.₅Sn₀.₅O₃": 23.0, "PbSnO₃": 26.1}, "atoms_held": [1, 3, 6, 8, 11, 14, 17, 20, 23, 26, 29, 31, 34, 36, 39, 42, 45, 48, 51, 53, 56, 59, 63, 66, 70, 73, 76, 79, 82, 85, 89, 92, 95, 98, 102, 105, 108, 111, 115, 118], "structure_before_relaxing_A": {"symbols": ["O", "O", "O", "O", "O", "O", "O", "O", "O", "O", "O", "O", "O", "O", "O", "O", "O", "O", "O", "O", "O", "O", "O", "O", "O", "O", "O", "O", "O", "O", "O", "O", "O", "Zr", "Zr", "Zr", "Sn", "Sn", "Sn", "Sn", "Sn", "Zr", "Zr", "Zr", "Ba", "Ba", "Ba", "Ba", "Ba", "Ba", "Ba", "Ba", "Ba", "Ba", "Ba", "O", "O", "O", "O", "O", "O", "O", "O", "O", "O", "O", "O", "O", "O", "O", "O", "O", "O", "O", "O", "O", "O", "O", "O", "O", "O", "O", "O", "O", "O", "O", "O", "O", "O", "O", "O", "O", "O", "O", "Sn", "Sn", "Sn", "Sn", "Sn", "Sn", "Sn", "Sn", "Sn", "Sn", "Sn", "Sn", "Sn", "Pb", "Pb", "Pb", "Pb", "Pb", "Pb", "Pb", "Pb", "Pb", "Pb", "Pb", "Pb", "Pb"], "cell": [[5.842, 0.0, 0.0], [0.0, 5.842, 0.0], [-0.000264, 0.0, 49.083309]], "positions": [[1.469514, 1.469628, 49.082419], [1.469682, 1.469628, 8.37433], [1.469586, 1.469628, 16.74955], [4.372283, 1.469784, 8.376114], [4.372187, 1.469784, 16.751334], [1.469358, 4.372216, 49.082415], [1.469526, 4.372216, 8.374326], [1.46943, 4.372216, 16.749546], [4.372126, 4.372372, 8.37611], [4.37203, 4.372372, 16.75133], [0.001102, 6.6e-05, 2.104084], [0.001006, 6.6e-05, 10.479304], [0.00091, 6.6e-05, 18.854524], [2.91985, 2.921066, 2.083526], [2.919754, 2.921066, 10.458746], [2.919658, 2.921066, 18.833966], [1.451331, 1.451216, 4.188504], [1.451235, 1.451216, 12.563724], [1.451139, 1.451216, 20.938944], [4.39073, 1.451372, 4.18672], [4.390634, 1.451372, 12.56194], [4.390538, 1.451372, 20.93716], [1.451175, 4.390628, 4.1885], [1.451079, 4.390628, 12.56372], [1.450983, 4.390628, 20.93894], [4.390574, 4.390784, 4.186716], [4.390478, 4.390784, 12.561936], [4.390382, 4.390784, 20.937156], [5.840802, 5.841934, 6.271136], [5.840706, 5.841934, 14.646356], [2.922054, 2.920934, 6.291694], [2.921958, 2.920934, 14.666914], [2.921862, 2.920934, 23.042134], [-0.0, -0.0, 0.0], [5.841904, -0.0, 8.37522], [5.841808, -0.0, 16.75044], [2.920904, 2.921, 8.37522], [2.920808, 2.921, 16.75044], [5.841952, -0.0, 4.18761], [5.841856, -0.0, 12.56283], [5.84176, -0.0, 20.93805], [2.920952, 2.921, 4.18761], [2.920856, 2.921, 12.56283], [2.92076, 2.921, 20.93805], [2.920957, 5.841967, 2.093798], [2.920861, 5.841967, 10.469018], [2.920765, 5.841967, 18.844238], [-5e-06, 2.920967, 2.093812], [5.841899, 2.920967, 10.469032], [5.841803, 2.920967, 18.844252], [2.920947, 3.3e-05, 6.281422], [2.920851, 3.3e-05, 14.656642], [5.84191, 2.921033, 6.281408], [5.841814, 2.921033, 14.656628], [5.841718, 2.921033, 23.031848], [1.460303, 1.460463, 24.698481], [1.460303, 1.460463, 32.714313], [1.460303, 1.460463, 40.730145], [4.381303, 1.460537, 25.373145], [4.381303, 1.460537, 33.388977], [4.381303, 1.460537, 41.404809], [4.381567, 1.460537, 0.337332], [1.460169, 4.381463, 24.698481], [1.460169, 4.381463, 32.714313], [1.460169, 4.381463, 40.730145], [4.381169, 4.381537, 25.373145], [4.381169, 4.381537, 33.388977], [4.381169, 4.381537, 41.404809], [4.381433, 4.381537, 0.337332], [0.398731, 5.841326, 27.039771], [0.398731, 5.841326, 35.055603], [0.398731, 5.841326, 43.071435], [2.521741, 2.920326, 27.039771], [2.521741, 2.920326, 35.055603], [2.521741, 2.920326, 43.071435], [1.460303, 1.460463, 29.381061], [1.460303, 1.460463, 37.396893], [1.460303, 1.460463, 45.412725], [4.381303, 1.460537, 28.706397], [4.381303, 1.460537, 36.722229], [4.381303, 1.460537, 44.738061], [1.460169, 4.381463, 29.381061], [1.460169, 4.381463, 37.396893], [1.460169, 4.381463, 45.412725], [4.381169, 4.381537, 28.706397], [4.381169, 4.381537, 36.722229], [4.381169, 4.381537, 44.738061], [5.442741, 0.000674, 23.031855], [5.442741, 0.000674, 31.047687], [5.442741, 0.000674, 39.063519], [5.442741, 0.000674, 47.079351], [3.319731, 2.921674, 31.047687], [3.319731, 2.921674, 39.063519], [3.319731, 2.921674, 47.079351], [5.841736, -0.0, 25.035813], [5.841736, -0.0, 33.051645], [5.841736, -0.0, 41.067477], [2.920736, 2.921, 25.035813], [2.920736, 2.921, 33.051645], [2.920736, 2.921, 41.067477], [2.921, 2.921, 0.0], [5.841736, -0.0, 29.043729], [5.841736, -0.0, 37.059561], [5.841736, -0.0, 45.075393], [2.920736, 2.921, 29.043729], [2.920736, 2.921, 37.059561], [2.920736, 2.921, 45.075393], [3.019679, 0.00076, 27.039771], [3.019679, 0.00076, 35.055603], [3.019679, 0.00076, 43.071435], [5.742793, 2.92176, 27.039771], [5.742793, 2.92176, 35.055603], [5.742793, 2.92176, 43.071435], [2.821793, 5.84124, 23.031855], [2.821793, 5.84124, 31.047687], [2.821793, 5.84124, 39.063519], [2.821793, 5.84124, 47.079351], [0.098679, 2.92024, 31.047687], [0.098679, 2.92024, 39.063519], [0.098679, 2.92024, 47.079351]]}, "structure_after_relaxing_A": {"symbols": ["O", "O", "O", "O", "O", "O", "O", "O", "O", "O", "O", "O", "O", "O", "O", "O", "O", "O", "O", "O", "O", "O", "O", "O", "O", "O", "O", "O", "O", "O", "O", "O", "O", "Zr", "Zr", "Zr", "Sn", "Sn", "Sn", "Sn", "Sn", "Zr", "Zr", "Zr", "Ba", "Ba", "Ba", "Ba", "Ba", "Ba", "Ba", "Ba", "Ba", "Ba", "Ba", "O", "O", "O", "O", "O", "O", "O", "O", "O", "O", "O", "O", "O", "O", "O", "O", "O", "O", "O", "O", "O", "O", "O", "O", "O", "O", "O", "O", "O", "O", "O", "O", "O", "O", "O", "O", "O", "O", "O", "Sn", "Sn", "Sn", "Sn", "Sn", "Sn", "Sn", "Sn", "Sn", "Sn", "Sn", "Sn", "Sn", "Pb", "Pb", "Pb", "Pb", "Pb", "Pb", "Pb", "Pb", "Pb", "Pb", "Pb", "Pb", "Pb"], "cell": [[5.842, 0.0, 0.0], [0.0, 5.842, 0.0], [-0.000264, 0.0, 49.083309]], "positions": [[1.402806, 1.561654, 48.991413], [1.469682, 1.469628, 8.37433], [1.465445, 1.472582, 16.717044], [4.372283, 1.469784, 8.376114], [4.367007, 1.469551, 16.764877], [1.56295, 4.462998, 48.995112], [1.469526, 4.372216, 8.374326], [1.467922, 4.373933, 16.718283], [4.372126, 4.372372, 8.37611], [4.370733, 4.370808, 16.768529], [0.118703, 0.003283, 2.130246], [0.001006, 6.6e-05, 10.479304], [0.068468, 0.004936, 18.840327], [2.80026, 2.920146, 2.111798], [2.919754, 2.921066, 10.458746], [2.851129, 2.91747, 18.819683], [1.461109, 1.443007, 4.260015], [1.451235, 1.451216, 12.563724], [1.459504, 1.433437, 21.003649], [4.401787, 1.457874, 4.160906], [4.390634, 1.451372, 12.56194], [4.391505, 1.456436, 20.816108], [1.44716, 4.382833, 4.25819], [1.451079, 4.390628, 12.56372], [1.417676, 4.36369, 20.977585], [4.385797, 4.397801, 4.159351], [4.390478, 4.390784, 12.561936], [4.396071, 4.380122, 20.814948], [5.810343, 5.840963, 6.281112], [5.840706, 5.841934, 14.646356], [2.949391, 2.920963, 6.301862], [2.921958, 2.920934, 14.666914], [3.104003, 2.777958, 23.004999], [-0.029855, -0.024275, 0.042712], [5.841904, 0.0, 8.37522], [5.847199, 0.000984, 16.744877], [2.920904, 2.921, 8.37522], [2.914333, 2.922717, 16.740631], [5.849822, -0.001949, 4.207048], [5.841856, 0.0, 12.56283], [5.833672, 0.002204, 20.91797], [2.912405, 2.919881, 4.206923], [2.920856, 2.921, 12.56283], [2.929066, 2.952638, 20.902242], [2.923126, 5.83808, 2.126936], [2.920861, 5.841967, 10.469018], [2.920094, 5.855311, 18.84145], [-0.000946, 2.907224, 2.130592], [5.841899, 2.920967, 10.469032], [5.837221, 2.921724, 18.818852], [2.923574, -0.00098, 6.293355], [2.920851, 3.3e-05, 14.656642], [5.840827, 2.920189, 6.293453], [5.841814, 2.921033, 14.656628], [5.852636, 2.949478, 22.958381], [1.454808, 1.461637, 24.808763], [1.460303, 1.460463, 32.714313], [1.465294, 1.467512, 40.736866], [4.267635, 1.316588, 25.181949], [4.381303, 1.460537, 33.388977], [4.434472, 1.528776, 41.376526], [4.360725, 1.460872, 0.194941], [1.520925, 4.42725, 24.785993], [1.460169, 4.381463, 32.714313], [1.457308, 4.390162, 40.739645], [4.514423, 4.237385, 25.224607], [4.381169, 4.381537, 33.388977], [4.331335, 4.447813, 41.376497], [4.404756, 4.354064, 0.20883], [0.316032, 5.66279, 27.039186], [0.398731, 5.841326, 35.055603], [0.357828, 6.006899, 43.057709], [2.620856, 2.746261, 27.040153], [2.521741, 2.920326, 35.055603], [2.566004, 3.087797, 43.060398], [1.471866, 1.432104, 29.331115], [1.460303, 1.460463, 37.396893], [1.417623, 1.526775, 45.348417], [4.309273, 1.372831, 28.754825], [4.381303, 1.460537, 36.722229], [4.446364, 1.551905, 44.815759], [1.450657, 4.350145, 29.329328], [1.460169, 4.381463, 37.396893], [1.515985, 4.449921, 45.346323], [4.464921, 4.285094, 28.761375], [4.381169, 4.381537, 36.722229], [4.325924, 4.461944, 44.800623], [5.549255, 0.018039, 22.989889], [5.464426, -0.128997, 31.049853], [5.442741, 0.000674, 39.063519], [5.584952, 0.140114, 47.056112], [3.300442, 2.790808, 31.051723], [3.319731, 2.921674, 39.063519], [3.227981, 3.104209, 47.076287], [5.873585, 0.003348, 25.012197], [5.841736, 0.0, 33.051645], [5.83356, -0.006585, 41.054683], [2.906118, 2.96313, 25.028076], [2.920736, 2.921, 33.051645], [2.928817, 2.912085, 41.056195], [2.940349, 2.907613, 0.042001], [5.827296, 0.026394, 29.049081], [5.841736, 0.0, 37.059561], [5.854781, -0.024478, 45.056205], [2.936992, 2.943605, 29.052691], [2.920736, 2.921, 37.059561], [2.909526, 2.894211, 45.068004], [2.958962, 0.237415, 26.996578], [3.019679, 0.00076, 35.055603], [2.994843, -0.202308, 43.077352], [5.788994, 3.154834, 27.046501], [5.742793, 2.92176, 35.055603], [5.763892, 2.731024, 43.078478], [2.976191, 6.09051, 23.024375], [2.826682, 6.002152, 31.03447], [2.821793, 5.84124, 39.063519], [2.865316, 5.575002, 47.084097], [0.09248, 3.082051, 31.035806], [0.098679, 2.92024, 39.063519], [0.030806, 2.656422, 47.09231]]}}, "run_times": ["r²SCAN relaxation of a strained layer in the DFT code, 4 runs (20 atoms): 34 to 184 s each on 16 vCPUs (AMD EPYC, Intel Xeon).", "r²SCAN bands and permittivity of a strained layer in the DFT code, 2 runs (20 atoms): 111 to 175 s each on 16 vCPUs (Intel Xeon).", "r²SCAN, HSE06, dielectric-dependent hybrid and spin–orbit levels of a strained layer in the DFT code, 2 runs (20 atoms): 106 to 269 s each on 16 vCPUs (AMD EPYC, Intel Xeon).", "r²SCAN relaxation of the superlattice (120 atoms): 380 s on 16 vCPUs (Intel Xeon)."]}